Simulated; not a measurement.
{"step": "cyclo[CCH(O)CHCHCHCH2]* + O* → cyclo[CCH(O)CHCHCHCH]* + OH*", "face": "Rh(211)", "about": "Part of a network of reactions for the thermal atomic layer deposition of Rh on itself. The slab was cut from the crystal at rev-vdW-DF2's lattice (a = 3.811 Å), and is 8.4 Å thick, with its lowest 50% of atoms held. It has (111) terraces three atoms wide, between (100) steps. In rev-vdW-DF2's tests of this slab with Cl, CO and an adatom, a finer k-mesh than the energies' moved an energy of adsorption by up to 0.02 eV (1.3%), a wider cell (where the site was the same) by 0.006 eV (0.4%), and more held layers by 0.03 eV (1.7%), where the percentages are of those energies' mean size. The clean slab has no moment in rev-vdW-DF2, but r²SCAN+rVV10 has a magnetic state that is 2 meV an atom lower, which isn't used.", "method": "Plane-wave PAW DFT in our DFT code. rev-vdW-DF2 made the structures and vibrations, from starts that learned potentials proposed, and r²SCAN+rVV10, optB88-vdW and RPBE are single points on those structures. optB88-vdW is close kin to rev-vdW-DF2, so their agreement shows little, and RPBE has no dispersion, so it binds large fragments too weakly. A star marks what is adsorbed. Each fragment is alone in its cell on a clean face, where a film that grows is crowded and rough. Energies are electronic, with no zero-point energy unless they say so. The slab is Rh72, with its lowest 36 atoms held, in a cell of 1.07 nm² by 25 Å, with a dipole correction. Its k-mesh is 2×2 shifted for structures and 3×3 for energies, which are extrapolated from a Gaussian smearing of 0.2 eV. Each energy had a search for lower electronic states. rev-vdW-DF2's also tested for a magnet, and the other methods have spin only where it found one. Wavenumbers are with the slab held still, so by the reduced mass the stretch of a bond to one of its atoms is too low, by up to about half where that atom is much the lighter. Reactants and products are each at their lowest found, and apart, from runs that aren't among those timed here. Atoms count as bonded within 1.22 times the sum of their covalent radii plus 0.1 Å, and hollows of different stacking aren't told apart.", "search": "The learned potential PET-MAD began 18 scans and 40 guesses with the bonds half made, and refined the lowest, which it also tried at 24 other places. Another learned potential climbed from 32 copies of the lowest tops. DFT tried 4 of the lowest paths, and a lower one may exist. Moves between sites and conformers are taken to be faster than the step. One calculator jumped between all these structures, which is the likely cause of any warning on its trajectory's energy.", "known_errors": ["Against 15 barriers of small molecules on Ru, Rh, Ir and NiAl, derived from measurements (three are those of functionals that match molecular beams, one of them RPBE), the mean absolute error was 0.41 eV (46% of the mean size) in rev-vdW-DF2, 0.50 (55%) in r²SCAN+rVV10, 0.35 (39%) in optB88-vdW and 0.16 (18%) in RPBE. On average rev-vdW-DF2 put the 7 from the gas 0.56 eV (77%) too low, the 5 splittings on the surface 0.29 eV (31%) too low and the 3 recombinations 0.28 eV (22%) too high. In rev-vdW-DF2, 29 differences between them of over 0.2 eV (0.87 on average) were 58% off, and 86% had the right sign. So rev-vdW-DF2 missed our pass mark (0.2 eV and 25%, with differences under 50% off and 85% right in sign). RPBE met it. Trends between faces are barely tested. No measured case had a halogen, a precursor or a large ligand, or was on Mo or a silicide.", "A random 162 steps were searched again on PET-MAD alone, about three times as hard and from another seed. In rev-vdW-DF2 its top was over 0.1 eV lower (about 14% of a typical barrier) in 24, and that much higher in 11. Only 10 of the lower ones were converged saddles that lead to the products, and those were at most 0.5 eV lower.", "As a test of the program alone, VASP made r²SCAN+rVV10 single points on the same structures for 1099 steps of smaller fragments without spin. Its barriers differed from our DFT code's by a mean 0.004 eV (0.6% of their mean size), and by at most 0.03."], "outcome": "The top is a saddle that was converged on DFT's forces, with a negative curvature along its mode. DFT relaxations from its two sides gave the structures before and after it. Those could stop at 0.05 eV/Å, so either may be a shelf and no true minimum.", "top_above_the_reactants_eV": {"rev-vdW-DF2": 1.36, "r²SCAN+rVV10": 1.43, "optB88-vdW": 1.42, "RPBE": 1.52, "range": "0.16 eV, 11% of their mean size (0.07 eV without RPBE)"}, "reaction_energy_eV": {"rev-vdW-DF2": -0.41, "r²SCAN+rVV10": -0.48, "optB88-vdW": -0.38, "RPBE": -0.38, "range": "0.10 eV, 24% of their mean size (0.10 eV without RPBE)", "signs": "agree"}, "rates": {"about": "By transition-state theory, at kT/h over the highest in free energy of the top and the two sides, with no tunnelling, diffusion or count of equivalent paths. Where two fragments meet, a constant is per site, and is to be multiplied by both coverages. The adsorbate's atoms vibrate harmonically on a rigid slab, with imaginary modes and those under 50 cm⁻¹ raised to that, which understates the entropy of what is loosely bound.", "°C": [200, 300, 400], "forward": {"rev-vdW-DF2_zero_point_change_to_the_top_eV": -0.15, "rev-vdW-DF2_prefactor_over_the_top_at_300_°C_per_s": "5.8e+12", "log10_rate_constant_per_s": {"rev-vdW-DF2": [-0.2, 2.1, 3.7], "r²SCAN+rVV10": [-0.9, 1.5, 3.2], "optB88-vdW": [-0.9, 1.5, 3.2], "RPBE": [-2.0, 0.6, 2.5], "range": [1.8, 1.5, 1.2], "range_without_RPBE": [0.7, 0.6, 0.5]}}, "backward": {"rev-vdW-DF2_zero_point_change_to_the_top_eV": -0.14, "rev-vdW-DF2_prefactor_over_the_top_at_300_°C_per_s": "2.2e+12", "log10_rate_constant_per_s": {"rev-vdW-DF2": [-5.0, -2.0, 0.2], "r²SCAN+rVV10": [-6.5, -3.2, -0.9], "optB88-vdW": [-5.3, -2.3, -0.1], "RPBE": [-6.4, -3.2, -0.9], "range": [1.5, 1.2, 1.1], "range_without_RPBE": [1.5, 1.2, 1.1]}}}, "in_rev-vdW-DF2": {"apart": {"cyclo[CCH(O)CHCHCHCH2]*": "O to 2 Rh; C to 2 Rh; C to 1 Rh (×3)", "O*": "O to 2 Rh", "OH*": "O to 2 Rh", "cyclo[CCH(O)CHCHCHCH]*": "O to 2 Rh; C to 2 Rh; C to 1 Rh (×4)"}, "along_the_path": {"before": {"eV_against_the_top_on_the_structures_mesh": -1.16, "parting_C5–H7_Å": 1.11, "forming_H7–O14_Å": 3.66, "bonded": "O to 2 Rh; C to 2 Rh; C to 1 Rh (×3); O to 3 Rh"}, "top": {"eV_against_the_top_on_the_structures_mesh": 0.0, "parting_C5–H7_Å": 1.3, "forming_H7–O14_Å": 1.41, "bonded": "O to 2 Rh (×2); C to 2 Rh; C to 1 Rh (×2)"}, "after": {"eV_against_the_top_on_the_structures_mesh": -1.5, "parting_C5–H7_Å": 2.65, "forming_H7–O14_Å": 0.98, "bonded": "O to 2 Rh (×2); C to 2 Rh (×2); C to 1 Rh (×3)"}}, "at_the_top": {"bonds_to_the_slab_Å": {"O1–Rh(s)": [2.07, 2.12], "C4–Rh(s)": [2.02, 2.03], "C8–Rh(s)": [2.22], "C12–Rh(s)": [2.13], "O14–Rh(s)": [1.95, 2.03]}, "own_bonds_Å": {"O1–C2": 1.43, "C2–C4": 1.51, "C4–C5": 1.48, "C5–H6": 1.14, "C5–H7": 1.3, "C5–C8": 1.46, "C8–C10": 1.44, "C2–C12": 1.52, "C10–C12": 1.44}, "bader_charge_e": -1.26, "bader_charges_e": {"O1": -0.93, "C2": 0.51, "C4": -0.18, "C5": -0.16, "C8": -0.08, "C10": -0.09, "C12": -0.08, "O14": -0.79}, "work_function_eV": {"clean": 5.15, "with_it": 4.74}, "d_band_centre_of_the_bonded_atoms_when_clean_eV": -1.75, "largest_move_of_a_slab_atom_Å": 0.15, "wavenumbers_cm-1": "1448i 106 189 231 234 289 312 331 387 429 476 498 505 528 544 554 673 744 785 802 834 903 922 954 967 986 1054 1075 1124 1197 1237 1254 1277 1290 1358 1380 1577 2394 2819 2951 3003 3049", "structure_Å": "O1 0.00 0.00 0.74; C2 -0.63 1.13 1.35; H3 -0.90 0.82 2.38; C4 -1.86 1.60 0.61; C5 -2.48 2.80 1.22; H6 -3.40 3.21 0.68; H7 -3.36 2.12 1.90; C8 -1.55 3.88 1.55; H9 -1.93 4.77 2.07; C10 -0.15 3.59 1.63; H11 0.50 4.34 2.12; C12 0.37 2.28 1.40; H13 1.33 2.03 1.89; O14 -4.28 1.10 1.57; Rh(s) 0.37 0.23 -1.33; Rh(s) -1.15 -1.56 0.03; Rh(s) -1.72 1.91 -1.39; Rh(s) -3.21 0.19 0.11; Rh(s) -1.41 4.50 -0.58; Rh(s) 0.75 2.79 -0.63; Rh(s) -5.32 1.82 0.09"}}, "run_times": ["a search for a fragment's poses with the learned potential PET-MAD (85 atoms): 671 s on 16 vCPUs (AMD EPYC).", "a search for a step's saddles with the learned potential PET-MAD (86 atoms): 990 s on 16 vCPUs (Intel Xeon).", "rev-vdW-DF2 search for a saddle and its ends in our DFT code, with the learned potential PET-MAD choosing the steps, 2 runs (86 atoms): 502 to 882 s each on 16 vCPUs (AMD EPYC).", "rev-vdW-DF2 relaxation of a slab in our DFT code (72 atoms): 34 s on 16 vCPUs (AMD EPYC).", "rev-vdW-DF2 single point on a slab in our DFT code, with a search for lower electronic states, 3 runs (72 to 86 atoms): 25 to 412 s each on 16 vCPUs (AMD EPYC).", "r²SCAN+rVV10 single point on a slab in our DFT code, with a search for lower electronic states, 2 runs (72 to 86 atoms): 122 to 169 s each on 16 vCPUs (AMD EPYC).", "optB88-vdW single point on a slab in our DFT code, with a search for lower electronic states, 2 runs (72 to 86 atoms): 38 to 65 s each on 16 vCPUs (AMD EPYC).", "RPBE single point on a slab in our DFT code, with a search for lower electronic states, 2 runs (72 to 86 atoms): 29 to 54 s each on 16 vCPUs (AMD EPYC).", "searches for saddles and their ends with a learned potential, and not DFT (86 atoms): 20 s on one shared H100.", "rev-vdW-DF2 force constants of an adsorbate by finite differences in our DFT code, 3 runs (86 atoms): 474 to 1,422 s each on 16 vCPUs (AMD EPYC, Intel Xeon)."]}